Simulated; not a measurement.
{"formula": "TaB2", "space_group": "P6/mmm", "property": "the formation energy and the cohesive energy", "method": {"name": "the RPA on formation and cohesion, starting from the crystal as relaxed in r²SCAN", "program": "VASP 6.6.1", "as_run": ["VASP calculated the energy by the RPA, with exact exchange, on r²SCAN's orbitals, for the structure that r²SCAN relaxed, and moved no atom."], "by_quantity": ["formation energy, cohesive energy: RPA"], "in_general": "Exact exchange plus correlation in the random-phase approximation (RPA), on r²SCAN's orbitals, for the relaxed crystal, its elements and most free atoms, without vibrations. It takes metals and magnets. In our tests it missed 41 measured formation enthalpies by 0.05 eV per atom on average, and r²SCAN by 0.07. Twelve light insulators' cohesive energies were 0.1 to 0.4 eV per atom below the measurements in Goldzak et al. (2022). VASP gives the exchange and correlation energies. In a second check, our DFT code repeats them for the crystal and most elements, but no free atom. Our own scripts combine and extrapolate runs with several cutoffs, k-meshes, boxes and frozen cores.", "caveats": ["The error is judged from the changes with the k-mesh and from tests against a second program. The cohesive energy's error also has an allowance for the free atoms, which is largest, and partly a guess, for an open d shell. Both errors leave out the RPA's own error.", "The RPA's orbitals, r²SCAN's and not PBEsol's, were chosen here partly because they matched measured energies and volumes slightly better, in tests that may have included this crystal."]}, "notes": ["VASP calculated the energy by the RPA, with exact exchange, on r²SCAN's orbitals, for the structure that r²SCAN relaxed, and moved no atom.", "The error is judged from the changes with the k-mesh and from tests against a second program. The cohesive energy's error also has an allowance for the free atoms, which is largest, and partly a guess, for an open d shell. Both errors leave out the RPA's own error. The calculations went as far as 150 k-points for TaB₂."], "structure": {"cell": {"a": 3.09, "c": 3.306}, "sites": [["Ta", "1a", 0, 0, 0], ["B", "2d", "1/3", "2/3", 0.5]], "relaxed_in": "r²SCAN", "starting_structure": "a measured one from the Crystallography Open Database"}, "values": {"formation_energy_by_the_RPA_in_eV_per_atom": -0.66, "cohesive_energy_by_the_RPA_in_eV_per_atom": 7.08}, "notes_on_the_results": {"notes": ["Formation energy by the RPA: −0.66 ± 0.03 eV per atom, from bcc Ta (space group Im-3m) and α-rhombohedral B (space group R-3m), whose energies were found beforehand. Solid Ta and B are as r²SCAN+rVV10 relaxed them.", "r²SCAN itself gives a formation energy of −0.680 eV per atom.", "Cohesive energy by the RPA: 7.08 ± 0.10 eV per atom, from free atoms, without zero-point motion. For comparison, it gives 8.1 ± 0.3 for bcc Ta and 5.59 for α-rhombohedral B, in eV per atom.", "r²SCAN itself gives a cohesive energy of 7.46 eV per atom. On the same structure as the RPA, exact exchange alone gives 4.4 eV per atom. All of these leave out spin–orbit coupling, which lowers a free atom of Ta, whose shell is open. That alone would make a measured cohesive energy lower, by up to about 0.15 eV per atom."], "on_the_method": {"uncertainty_of_the_calculation": {"formation energy": "0.03 eV per atom", "cohesive energy": "0.1 eV per atom"}}}, "run_times": {"this_calculation": ["Choice of k-meshes: 1 s on 4 vCPUs (AMD EPYC).", "VASP, r²SCAN ground state (3 atoms, 18×18×18 k-mesh): 50 s on 16 vCPUs (Intel Xeon).", "VASP, RPA@r²SCAN total energy with its ground state (3 atoms, 3×3×3 k-mesh, 400 eV cutoff, all bands, 267 eV response cutoff): 32 s on 16 vCPUs (AMD EPYC).", "VASP, RPA@r²SCAN total energy at reduced cutoffs with its ground state, 3 runs (3 atoms, 320 eV cutoff, bands to 220 eV, 150 eV response cutoff): from 28 s (3×3×3 k-mesh) to 60 s (150 k-points) on 16 vCPUs (Intel Xeon), summing to 2.0 min.", "Together these used 54 vCPU-minutes."]}}